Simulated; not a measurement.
{"title": "Selective deposition: the packing of a layer of Si(nPr)(OMe)₃ [trimethoxy(propyl)silane] on bare Ru(0001)", "series": [{"series": "Selective deposition: a layer of Si(nPr)(OMe)₃ [trimethoxy(propyl)silane] on each surface", "what_changes": "the surface"}, {"series": "Selective deposition: a layer of each inhibitor on bare Ru(0001)", "what_changes": "the inhibitor"}], "layer": "a layer of SiC₆H₁₅O₃ from Si(nPr)(OMe)₃, held by C–Ru and O–Ru bonds", "equation": "Si(nPr)(OMe)₃ → SiC₆H₁₅O₃* + ½ H₂", "notation": "A star marks what is bound to the surface.", "method": {"slab": "The slab was cut from the bulk crystal, with 4 atomic layers. The lowest 2 are held at the bulk's places. Its pattern was then repeated in a wider cell. For this record DFT relaxed all but the 50 held atoms of the slab's 100 (Ru₁₀₀), in a periodic cell of 13.49 by 13.49 Å at 120° (1.57 nm²) that is 25 Å high.", "dft": "Plane-wave PAW DFT, with a cutoff of 540 eV (around which the plane waves fade out), a 2×2 mesh of k-points shifted from Γ by 0.5 and 0.5 of a step, Gaussian smearing of 0.2 eV and a dipole correction. Each gas is one molecule in a box, at the same cutoff. Structures were converged on r²SCAN+rVV10's own forces, nearly always to 0.04 eV/Å, and to 0.1 unless a doubt says otherwise, by our optimiser, in which a learned potential only chooses the next point. Each energy is then a single point with a search for lower electronic states, magnetic ones included. The values in optB88-vdW, rev-vdW-DF2 and RPBE are such single points on r²SCAN+rVV10's structures, and not those methods' own minima or saddles. RPBE has no dispersion term, so can put a state that dispersion binds, as it does a large adsorbed molecule, far too high.", "form": "Its form is the product of a first reaction on the clean face: scission of one of its C–H bonds. Our rule on r²SCAN+rVV10's rates picked it as the likeliest to last, of the forms that were calculated. The hydrogen that it leaves on the face is taken to go as H₂, with no barrier calculated. The fragment may well go on to lose more, which this layer leaves out.", "search": "Molecules were added one at a time, from 405 starts in all, which the potential PET-MAD (PET-MAD-S 1.6, learned from r²SCAN without spin), with D3(BJ) added, relaxed and ranked. The molecules could change their sites, and evenly spaced starts were tried too. The best were also annealed from 450 K with a second learned potential. At each listed coverage DFT took a few steps from the best few of each search, and relaxed the lowest. A lower packing may exist."}, "known_errors": ["This method's transition states missed our check against measurements: r²SCAN+rVV10 put 18 of 19, mostly of small molecules on silicon and metals, lower against the gas than experiments do, and was off by 0.38 eV on average (76% of their mean size, or 3.7 decades in a rate at 250 °C), and rev-vdW-DF2 by 0.30 eV (59%). A second check judged r²SCAN+rVV10's mean errors by pass marks that we fixed beforehand. Its measurements are mostly of small molecules, and its desorptions mostly of weakly bound ones, near 200 K. The 55 free-energy barriers to desorption from metals were 22% off, mostly too high, which passes, but is no better than guessing one value for all (rev-vdW-DF2 was 30% off, mostly too low, and misses). Without Au and Ag r²SCAN+rVV10's error is 32%, which would miss. The 31 on bare oxides and graphite were 18% off, which passes (rev-vdW-DF2 was 29% off, and misses). The 20 prefactors of desorption were 1.5 decades off, mostly too high, which only just passes, but is no better than guessing one value for all. The 16 free-energy barriers to a first reaction on metals were 26% off, mostly too low, which misses (rev-vdW-DF2 was 26% off, mostly too low, and misses). The 14 free-energy barriers to a layer's decomposition on metals were 51% off, mostly too high, which misses, and is no better than guessing one value for all (rev-vdW-DF2 was 50% off, and misses). The worst was four times too high, in a perfect layer that left its fragments no free site, and 3 more layers gave no value. The 10 chances that a precursor reacts at a collision were 4.2 decades off, too high in 8, which misses, and is no better than guessing one value for all (rev-vdW-DF2 was 4.0 decades off, too high in 8, and misses). About half of those references are our estimates from the dose that saturates a face, whereas the calculation is for its best site. The 12 chances that H₂ or CH₄ reacts at a collision with a metal were 1.6 decades off, too high in 12, which passes (rev-vdW-DF2 was 1.0 decades off, too high in 10, and passes). The 43 full layers' densities were 27% off, which misses. On metals the outcome was right for 42 of 43 molecules that react on heating, and 18 of 27 that leave whole, which misses. Another 5 of its slowest cases hadn't ended. No rate was checked for a precursor of Mo, Ru or Hf, on a native oxide, or for any precursor on a layer.", "Of 30 random early layers that were searched again, twice as hard and from another seed, 28 (nine on conductors) were compared in r²SCAN+rVV10, as the other two had since been given another form. The full layer's count changed in 10 (36%), by one molecule in seven and by two in three, so its density is rough. At the same coverage the mean energy of adding moved by 0.05 eV on average (4% of its mean size), either way. The first molecule's moved by over 0.1 eV in five, and by 0.69 eV (32%) at most.", "Every molecule takes one form, that of the first on the clean face, and counts only if it lies about as close to the face as that. Later reactions, such as further bonds to the face or cross-links, are left out, as are the barriers to adding each molecule. The cell holds a whole number of molecules, so the density comes in steps of 0.63 per nm². A real layer has disorder and gaps that so small a cell can't show.", "Energies are electronic ones, extrapolated to no smearing, with no zero-point, thermal or entropy terms and no spin–orbit coupling. They hold for this slab and coverage, and the slab's size wasn't varied for this case.", "These are calculated steps on ideal slabs, and no forecast of whether or where a film grows, even where the methods agree. A rule that we built on such steps called 22 of 50 published cases of selective deposition rightly (44%), where always saying “no selectivity” gets 25."], "coverages": {"about": "An energy of adding is the equation's, for each molecule that was added since the row before, and is negative where that is favourable. Heights are those of each molecule's top atom above the clean face's four highest heavy atoms. The hidden share and the widest opening (a circle's diameter) are of the molecules' van der Waals spheres, seen from straight above. The spacing is the mean distance to the nearest molecule's foot. Charges are Bader's, for each molecule's largest fragment. All but the energies are r²SCAN+rVV10's.", "in_order": [{"molecules": 0, "per_nm2": 0.0, "dipole_e_Å": 0.04, "work_function_eV": 5.14}, {"molecules": 1, "per_nm2": 0.6, "energy_of_adding_eV": {"r²SCAN+rVV10": -1.76, "rev-vdW-DF2": -1.34, "optB88-vdW": -1.39, "RPBE": 1.04}, "bonds_to_the_face": {"C–Ru": {"for_each_molecule": 1.0, "mean_Å": 2.17}, "O–Ru": {"for_each_molecule": 2.0, "mean_Å": 2.23}}, "heights_Å": [6.3], "spacing_Å": 13.5, "hidden_share": 0.33, "widest_opening_Å": 7.5, "charge_e": -0.31, "dipole_e_Å": 1.14, "work_function_eV": 3.87}, {"molecules": 2, "per_nm2": 1.3, "bonds_to_the_face": {"C–Ru": {"for_each_molecule": 1.0, "mean_Å": 2.17}, "O–Ru": {"for_each_molecule": 2.0, "mean_Å": 2.26}}, "heights_Å": [6.2, 6.3], "spacing_Å": 7.1, "hidden_share": 0.64, "widest_opening_Å": 5.5, "charge_e": -0.39, "dipole_e_Å": 1.7, "work_function_eV": 3.21}, {"molecules": 3, "per_nm2": 1.9, "is": "the full layer", "bonds_to_the_face": {"C–Ru": {"for_each_molecule": 1.0, "mean_Å": 2.18}, "O–Ru": {"for_each_molecule": 2.0, "mean_Å": 2.29}}, "heights_Å": [6.3, 6.3, 6.4], "spacing_Å": 7.0, "hidden_share": 0.91, "widest_opening_Å": 1.5, "charge_e": -0.44, "dipole_e_Å": 2.05, "work_function_eV": 2.79}, {"molecules": 4, "per_nm2": 2.5, "is": "one more than the full layer", "bonds_to_the_face": {"C–Ru": {"for_each_molecule": 1.0, "mean_Å": 2.19}, "O–Ru": {"for_each_molecule": 1.0, "mean_Å": 2.26}}, "heights_Å": [6.1, 6.3, 6.3, 6.4], "spacing_Å": 5.3, "hidden_share": 0.99, "widest_opening_Å": 0.2, "charge_e": -0.43, "dipole_e_Å": 2.25, "work_function_eV": 2.55}]}, "full_layer": {"criterion": "By our own criterion the layer is full once further molecules would each gain over 1.1 eV less than the first, on average. That is, roughly and within bounds of our own, how much more weakly a molecule could bind and still be taken up and stay at 200 °C.", "molecules": 3, "per_nm2": 1.9, "count_by_each_method_among_the_listed_coverages": {"r²SCAN+rVV10": 3, "rev-vdW-DF2": 3, "optB88-vdW": 3, "RPBE": 3}}, "values": [{"quantity": "the energy of adding the first molecule", "eV": {"r²SCAN+rVV10": -1.76, "rev-vdW-DF2": -1.34, "optB88-vdW": -1.39, "RPBE": 1.04}, "agreement": "The slab's 3 methods with dispersion agree on the sign, and span 0.42 eV, or 24% of r²SCAN+rVV10's value. RPBE, without dispersion, has the opposite sign to r²SCAN+rVV10."}, {"quantity": "the mean energy of adding a molecule, up to the full layer", "eV": {"r²SCAN+rVV10": -1.43, "rev-vdW-DF2": -1.05, "optB88-vdW": -1.18, "RPBE": 1.46}, "agreement": "The slab's 3 methods with dispersion agree on the sign, and span 0.38 eV, or 27% of r²SCAN+rVV10's value. RPBE, without dispersion, has the opposite sign to r²SCAN+rVV10."}], "notes": ["On a 3×3 mesh of k-points, r²SCAN+rVV10 moves the first molecule's energy by +0.01 eV (1%).", "On a 3×3 mesh of k-points, r²SCAN+rVV10 moves the full layer's mean energy by +0.01 eV (1%)."], "structure": {"about": "The full layer as r²SCAN+rVV10 relaxed it, in Å, without the hydrogens on carbon. The vacuum lies along +z.", "cell_in_the_plane": [[13.49, 0.0], [-6.74, 11.68]], "molecules": ["Si 8.03 0.05 15.12; C 7.12 2.99 15.69; C 6.02 2.07 15.20; C 6.49 0.78 14.52; C 7.16 -0.39 17.60; O 8.24 0.00 16.76; C 8.71 -2.60 15.35; O 8.08 -1.54 14.61; C 10.30 1.63 15.38; O 9.45 0.76 14.63", "Si -0.08 4.73 15.12; C -1.87 7.32 16.46; C -1.63 7.08 14.97; C -1.53 5.62 14.52; C -0.94 4.17 17.60; O 0.10 4.64 16.76; C 0.72 2.15 15.30; O -0.07 3.13 14.61; C 2.55 5.46 15.41; O 1.32 5.48 14.66", "Si 8.01 9.26 15.14; C 6.57 6.53 16.50; C 6.73 6.78 15.00; C 7.97 7.55 14.56; C 8.68 8.97 17.78; O 7.88 9.55 16.77; C 9.98 11.11 15.43; O 9.38 10.07 14.65; C 5.51 10.29 15.41; O 6.70 10.15 14.62"], "atoms_of_the_face_that_they_are_bonded_to": "Ru 9.47 0.80 12.35; Ru 6.72 0.80 12.35; Ru 0.00 3.08 12.34; Ru 1.38 5.46 12.35; Ru -1.38 5.47 12.35; Ru 8.08 7.75 12.37; Ru 6.70 10.14 12.34; Ru 1.35 10.09 12.34; Ru -4.02 10.14 12.35"}, "run_times": ["search for a layer's packing with the learned potential PET-MAD and D3(BJ), 5 runs (125 to 225 atoms): 304 to 1,357 s each on 32 vCPUs (AMD EPYC).", "r²SCAN+rVV10 relaxation, with the learned potential PET-MAD choosing the steps, 3 runs (100 to 150 atoms): 81 to 491 s each on 16 vCPUs (AMD EPYC, Intel Xeon).", "r²SCAN+rVV10 single point, with a search for lower electronic states, 7 runs (100 to 200 atoms): 1,179 to 2,266 s each on 16 vCPUs (AMD EPYC).", "anneals by molecular dynamics, and relaxations with a learned potential, and not DFT, 4 runs (125 to 200 atoms): 47 to 90 s each on one shared H100.", "r²SCAN+rVV10 start of a relaxation, with the learned potential PET-MAD choosing the steps, 20 runs (125 to 200 atoms): 167 to 468 s each on 16 vCPUs (AMD EPYC, Intel Xeon).", "r²SCAN+rVV10 relaxation of a molecule in the DFT code, with the learned potential PET-MAD choosing the steps, 2 runs (2 to 26 atoms): 11 to 137 s each on 8 vCPUs (AMD EPYC, Intel Xeon).", "r²SCAN+rVV10 single point of a molecule in the DFT code, with a search for lower electronic states, 2 runs (2 to 26 atoms): 20 to 79 s each on 8 vCPUs (AMD EPYC).", "search for a layer's weakest molecule with the learned potential PET-MAD and D3(BJ) (175 atoms): 89 s on 16 vCPUs (AMD EPYC).", "rev-vdW-DF2 single point, with a search for lower electronic states, 6 runs (100 to 200 atoms): 713 to 1,197 s each on 16 vCPUs (AMD EPYC).", "optB88-vdW single point, with a search for lower electronic states, 6 runs (100 to 200 atoms): 640 to 1,746 s each on 16 vCPUs (AMD EPYC).", "RPBE single point, with a search for lower electronic states, 6 runs (100 to 200 atoms): 741 to 1,084 s each on 16 vCPUs (AMD EPYC).", "rev-vdW-DF2 single point of a molecule in the DFT code, with a search for lower electronic states, 2 runs (2 to 26 atoms): 18 to 47 s each on 8 vCPUs (AMD EPYC).", "optB88-vdW single point of a molecule in the DFT code, with a search for lower electronic states, 2 runs (2 to 26 atoms): 16 to 48 s each on 8 vCPUs (AMD EPYC, Intel Xeon).", "RPBE single point of a molecule in the DFT code, with a search for lower electronic states, 2 runs (2 to 26 atoms): 9 to 44 s each on 8 vCPUs (AMD EPYC).", "r²SCAN+rVV10 single point, with a search for lower electronic states, 3 runs (100 to 175 atoms): 842 to 1,848 s each on 32 vCPUs (AMD EPYC)."]}